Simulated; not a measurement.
{"formula": "KCrSe2", "space_group": "R-3m", "property": "magnetic ordering temperature, exchange couplings and magnons", "method": {"name": "r²SCAN fit to collinear orders' energies, with a classical Monte Carlo", "program": "The DFT code and UppASD 6.0.2", "known_error": "On insulators in our tests, it came within a quarter of the measured ordering temperature for 8 of 17, and was mostly too high."}, "notes": ["These values belong to the calculated collinear order, which may well not be the real one, and another order would have others.", "The couplings are from the energies of collinear orders, with the relaxed crystal held. 14 runs were made, in cells of up to 16 atoms. The k-meshes have 24 to 64 points.", "The Curie–Weiss temperature is much rougher than an ordering temperature, and can have the wrong sign where couplings compete.", "A coupling's neighbours are the number of such pairs that an atom of its first site has, on average.", "With the same couplings, quantum spins S would have mean-field and Curie–Weiss temperatures (S + 1)/S times as large as these classical ones.", "For Cr, Mn, Fe and Ni, r²SCAN's couplings are about 1.2 to 2.2 times too strong (judging by Alaei et al., arXiv:2504.15764). Classical spins order too low, which partly hides that in the temperature.", "The remaining notes are on the crystal's structure and ground state.", "r²SCAN can choose the wrong magnetic order, or give one to a crystal that really has none."], "caution": "Some of these results are doubtful; see the notes after them.", "structure": {"cell": {"a": 3.835, "c": 22.163}, "sites": [["K", "3a", 0, 0, 0], ["Cr", "3b", 0, 0, 0.5], ["Se", "6c", 0, 0, 0.2269]], "relaxed_in": "r²SCAN", "starting_structure": "a calculated one from the Alexandria database"}, "values": {"curie_temperature_K": 117, "mean_field_temperature_K": 297, "curie_weiss_temperature_K": 297, "model_keeps_the_order": true, "magnon_bandwidth_meV": 77, "mean_spins_with_what_they_induce_μB": {"Cr": 3.0}, "chief_couplings": [{"pair": "Cr–Cr", "distance_Å": 3.84, "neighbours": 6, "J_meV": 14.1}, {"pair": "Cr–Cr", "distance_Å": 6.64, "neighbours": 6, "J_meV": 0.26}, {"pair": "Cr–Cr", "distance_Å": 7.67, "neighbours": 6, "J_meV": -1.6}]}, "ground_state": {"method": "r²SCAN", "program": "dft", "energy_above_hull_meV_per_atom": 0, "magnetic_order": "ferromagnetic", "kind_of_order_is_decided_in_this_method": false}, "notes_on_the_results": {"notes": ["They are fitted to E = −Σ J e·e over pairs of unit vectors, so a positive J favours parallel spins. There are 4 couplings, out to 7.7 Å, which take in those of longer bonds. Of the couplings, 1 is too small to tell from none, and taken as none. The fit misses the energies by 0.19 meV per spin, where those energies span 58 meV per spin.", "All of one atom's couplings add up to: Cr +76.7 meV.", "In the model this order is stable against every small turn, so no spiral, canting or other order lies lower.", "In one direction its order has next to no stiffness, since its layers or chains are hardly coupled or since couplings cancel, and a lone layer or chain of such spins never quite orders. So the Monte Carlo's figure is only an estimate: the temperature at which the order spreads across the finite sample that was simulated, or across one of its layers. Whether and where the real crystal orders would depend on its anisotropy and on quantum fluctuations, which are left out.", "The magnons are from linear spin-wave theory without anisotropy, and some spins twist almost freely, at least in one direction, so no stiffness is given for the long waves.", "The remaining notes are on the crystal's structure and ground state.", "The magnetic order is undecided, since the lowest states are too close to rank with confidence.", "The gap depends on the order: in r²SCAN and on the same k-points, another state, with opposed spins and no net moment, has a gap that is 0.13 eV wider.", "Without a U, the gap in r²SCAN of a compound with moments on an open d shell can be several times too narrow."]}, "run_times": {"this_property": ["r²SCAN single point, 14 runs (spin-polarised): from 10 s (8 atoms, 64 k-points) to 35 s (16 atoms, 30 k-points) on 4 vCPUs (Intel Xeon), summing to 4.9 min.", "UppASD, classical Heisenberg Monte Carlo temperature scan with the model's ground state and spin waves (1 spin and 9 couplings per cell, supercells of some thousands of spins): 24 s on 16 vCPUs (AMD EPYC).", "Together these used 26 vCPU-minutes."]}}